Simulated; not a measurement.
{"defect": "a dangling bond on Si, backed by two Si and one O", "passivant": "F", "place": "0.4 Å into the Si from interface 1, the upper (001) face of Si under SiO₂", "stack": "HfO₂/nitrided SiO₂ on Si(001)", "series": ["one dangling bond's passivants (at H101, a dangling bond on Si, backed by two Si and one O) in a stack of HfO₂/nitrided SiO₂ on Si(001), by the passivant", "F on the dangling bonds in a stack of HfO₂/nitrided SiO₂ on Si(001)"], "model": "The clean cell has 291 atoms and is 10.9 × 10.9 Å in the plane. It repeats 16 Å of Si, 6 Å of amorphous SiO₂, 11 Å of amorphous HfO₂ and 6 Å of amorphous SiO₂, with no vacuum. The cell is a periodic stack of 16 Å of Si(001), at its own r²SCAN lattice in the plane, and 11 Å of amorphous HfO₂, of about 9.5 g/cm³, with 6 Å of amorphous SiO₂ between them on each side. Each SiO₂ layer was melted with four N atoms (3.4×10¹⁴ cm⁻²) among its 14 Si, and all ended within about 2 Å of the HfO₂, bonded to both Si and Hf. The band edges are taken as the pure oxides'. The channel's two faces have 24 Si–O and 4 Si–H bonds, and 2 Si–Si between their own atoms. The film has just enough oxygen to close every shell. The learned potentials NEP89 and PET-MAD melted the film and cooled it over about 160 ps, with restraints that kept the faces' chosen bonds, the layers and a small dipole, and kept it from crystallising. It was chosen from several such quenches for a clean gap and a weak field in the channel, in r²SCAN. r²SCAN made and undid 72 defects in it, to let it settle, and relaxed its atoms and its period. A real interface has many local structures, and this is only one model.", "method": "Plane-wave PAW DFT in our DFT code, with waves that fade out about a cutoff of 510 eV and end at 561, the one k-point (¼, ¼, ¼) and 0.01 eV of Gaussian smearing. The meta-GGA r²SCAN and the screened hybrid HSE06 each relaxed all the atoms, at a fixed lattice. The learned potential PET-MAD, which knows no charge, relaxed 10 starts of the bare defect and 40 with the passivant, and proposed their forms. Rough neutral single points, and then the relaxed states' orbitals, suggested which charges could be stable with the Fermi level between about -1.6 and 2.7 eV on HSE06's scale below. No charge past ±4 was tried, nor past ±2 in a cell that differs from the clean one only by an O atom or an added H. r²SCAN relaxed the likeliest forms, and any that were built by rule, with the charge +1, 0 or −1 when bare and 0 with the passivant. In each charge that the passivated one held, it also relaxed any new form among the lowest two that another learned potential found from those forms and 32 or more distortions. For the passivated defect that search had two rounds, whose starts and forms are counted together, repeats included. The second had more and other distortions, and handed up to twice as many forms to r²SCAN. HSE06 relaxed the lowest of them, and further starts. Each charge's lowest state was then solved again with a free spin and a search for lower electronic states. A charge counts only if it stays at the defect, and its periodic images are removed by this study's own solution of Komsa and Pasquarello's model for layered dielectrics. The single points are only of the charges that HSE06 holds. So small a cell can't show a shallow level. A layer's band edges are calculated apart, in the same functional on a k-mesh, and lined up by the potential at its inner atoms. They are the bulk material's, and lack a thin layer's confinement, though a monolayer's are those of the lone sheet. A crystal's have r²SCAN's shift from spin–orbit coupling, which nothing else has, and a glass's lie in the tails of its bands. No energy has vibrations or temperature.", "known_errors": "Against 10 measured activation energies of H₂'s reaction with dangling bonds and of the H's loss, with zero-point terms, HSE06 was 0.35 eV off on average (16% of their size). That missed our marks, but beat predicting no change between like cases. The others' mean misses were: HISS 0.36 eV (17%), r²SCAN 0.39 eV (18%). At the Si and Ge of a channel, its barriers counted from H₂ in the gas were on average 0.33 eV too low (21%), and its energies to free an H atom 0.48 eV too high (18%). Some of the measured barriers count from H₂ dissolved in the oxide, which could move that first error by 0.1 eV (6%) either way. Those are all in Si, SiGe, SiC or SiO₂, and no other material's, passivant's or step's energy was checked. r²SCAN's anharmonic X–H stretches were on average 2.6% from 12 measured ones, some of them on free surfaces. That failed our check, as it did no better between like cases than predicting no change. Against 10 measured levels of dangling bonds at Si and SiC under SiO₂, HSE06 was 0.58 eV off on average (28% of the gap). That failed our check, as it did no better between like cases than predicting no change. On Si its +1/0 levels were on average 0.31 eV too low (28%), and its 0/−1 levels 0.13 eV too high (12%). On SiC those of a C adatom over a second-layer C, which may not be the measured centre, were 2.01 eV too high (62%). Against 46 measured levels of main-group defects in bulk crystals, placed in the middle of such stacks' channels, HSE06 gave a value for 43, and was 0.13 eV off on average (7% of the gap). That missed our marks, but beat predicting no change between like cases. Against 24 measured levels of transition metals placed likewise, HSE06 was 0.18 eV off on average (13% of the gap). That passed our check. Against 9 measured levels in insulators, which are less surely assigned, HSE06 gave a value for 7, and was 0.54 eV off on average (8% of the insulator's calculated gap), mostly too low. That missed our marks, but beat predicting no change between like cases. Against 36 measured valence offsets at insulators, HSE06 was 0.73 eV off on average (36% of their size), mostly too low. That missed our marks, but beat predicting no change between like cases. HSE06's isotropic hyperfine couplings were a median of 22% from 9 measured ones. That missed our marks, but beat predicting no change between like cases. A 4×4 k-mesh moved r²SCAN's formation energies of seven defects by up to 0.03 eV (about 1%) in a stack on Si that is 12 Å wide, and a Si vacancy's by 0.18 eV (about 5%) in one of 11 Å. The search for forms had one round unless the method says two, and it can miss a lower one, above all in a glass. After one round, a harder search put some charge over 0.1 eV lower in r²SCAN in 18 of 70 random defects, by 0.55 eV on average (19% of those formation energies) and up to 1.3. After two, a third round did so in 8 of 50 others, by 0.47 eV on average (23% of those formation energies) and up to 1.0. A state with fewer than two unpaired electrons had our DFT code's light search for lower electronic states, and its standard one lowered none of 180 such states. In 139 defects, VASP's r²SCAN levels on the same structures differed by 0.02 eV on average (0.8% of the first layer's HSE06 gap). In 73 cases drawn at random, a wider search from another seed found a passivated form over 0.1 eV lower in r²SCAN for 21, by up to 3.44 eV (74% of its binding energy). In 69 cases, VASP's r²SCAN binding energy on the same structures differed by 0.03 eV on average (0.5%).", "notes": ["The stack was built round an H atom at this site, so a larger passivant may have less room than one that was there as the insulator grew.", "In each charge the search preferred forms in which the passivant stays as a cap on that atom. One with other bonds can be lower.", "The lone interstitial: In HSE06's charge +1 it brings the new bonds Si52–F292 and Si63–F292. In HSE06's charge −1 it brings the new bond Si63–F292.", "With the passivant: No other charge was run, as no form had an orbital at the defect that could take one in that range. This cell can't show a shallow level.", "With the passivant: The defect may have further levels in its own layer's wider gap, since a charge whose orbital lies in the bands of Si can't be kept on it here."], "conventions": "Edges, levels and orbitals count from each functional's own valence edge of Si, where that layer comes nearest to the bare defect, though a lone interstitial inside that layer counts from the edge at its own place. A built-in field makes that edge vary with depth, which moves any energy that changes the charge. A binding energy is what it takes to remove the passivant, and a reaction energy is negative where passivation gives energy off. An energy at an edge or at mid-gap has the Fermi level there in Si, and each defect in its lowest held charge. Atoms keep their numbers in the clean stack, added ones follow those, and z runs across the layers. Each near atom is at its periodic image nearest the defect, so a bond may cross the cell's edge. An IAO charge is an atom's charge in our DFT code's intrinsic atomic orbitals.", "band_edges_eV": {"HSE06": {"Si": {"valence": 0.0, "conduction": 1.13}, "amorphous SiO₂": {"valence": -3.77, "conduction": 3.71}, "amorphous HfO₂": {"valence": -3.07, "conduction": 2.49}}, "HISS": {"Si": {"valence": 0.0, "conduction": 1.41}, "amorphous SiO₂": {"valence": -4.27, "conduction": 4.27}, "amorphous HfO₂": {"valence": -3.49, "conduction": 2.86}}, "TASK": {"Si": {"valence": 0.0, "conduction": 1.0}, "amorphous SiO₂": {"valence": -3.54, "conduction": 4.96}, "amorphous HfO₂": {"valence": -2.82, "conduction": 2.5}}, "r²SCAN": {"Si": {"valence": 0.0, "conduction": 0.76}, "amorphous SiO₂": {"valence": -3.18, "conduction": 3.18}, "amorphous HfO₂": {"valence": -2.54, "conduction": 1.9}}, "G₀W₀ from HSE06, in the bulk crystal, on HSE06's scale, with no like correction to the defect's levels": {"known_error": "G₀W₀'s edges aren't shown to be better than the hybrids'. It has no vertex terms or vibrations, its gap of Si is 1.41 eV, or 26% over the 1.12 measured at room temperature, and a start from r²SCAN made seven crystals' gaps 6 to 15% narrower.", "Si": {"valence": -0.55, "conduction": 0.86}}}, "binding_energy_eV": {"against a free F atom": {"with both in charge 0": {"HSE06": 6.11, "HISS": 6.24, "r²SCAN": 6.25}, "at the valence edge": {"HSE06": 5.82, "HISS": 5.83, "r²SCAN": 6.25}, "at mid-gap": {"HSE06": 6.11, "HISS": 6.24, "r²SCAN": 6.25}, "at the conduction edge": {"HSE06": 6.09, "HISS": 6.24, "r²SCAN": 6.25}}, "against interstitial F, as found at one place 6.5 Å into the Si": {"at the valence edge, where HSE06 gives that the charge +1": {"HSE06": 2.53, "r²SCAN": 2.97}, "at mid-gap, where HSE06 gives that the charge +1": {"HSE06": 3.38, "r²SCAN": 3.35}, "at the conduction edge, where HSE06 gives that the charge −1": {"HSE06": 3.41, "r²SCAN": 3.46}}}, "reaction_energy_at_mid-gap_eV": {"exchanging atoms with F₂ molecules": {"HSE06": -5.33, "HISS": -5.59, "r²SCAN": -5.4}, "from HF, giving off 1/2 H₂": {"HSE06": -2.43, "HISS": -2.55, "r²SCAN": -2.58}}, "effect on the gap of Si": {"bare, it has a deep level in the gap; with the passivant, it is neutral across the gap": ["HSE06", "HISS", "r²SCAN"]}, "lowest_held_charges_as_the_Fermi_level_rises_through_that_gap": {"bare": {"HSE06": ["+1", "0", "−1"], "HISS": ["+1", "0"], "TASK": ["0", "−1"], "r²SCAN": ["+1", "0"]}, "passivated": {"HSE06": ["0"], "HISS": ["0"], "r²SCAN": ["0"]}}, "charge_transition_levels_eV": {"bare": {"+1/0": {"HSE06": 0.29, "HISS": 0.41, "TASK": -0.11, "r²SCAN": 0.01}, "0/−1": {"HSE06": 1.11, "HISS": 1.48, "TASK": 0.94, "r²SCAN": 0.85}}, "passivated": "No deep level was found."}, "agreement_of_the_functionals": {"spread_of_the_binding_energy_at_mid-gap": "0.14 eV, or 2% of HSE06's binding energy", "all_give_the_reaction_with_the_elements_one_sign": true, "all_give_one_effect_on_the_gap": true}, "bare_at_mid-gap_in_HSE06": [{"charge": "0", "net_spin_moment_mu_B": 1, "atoms": [{"atom": "Si90", "bonds_angstrom": {"O97": 1.66, "Si81": 2.35, "Si82": 2.356}, "bond_angles_degrees": [106.8, 109.5, 111.9], "iao_charge": 0.55, "iao_charge_in_the_clean_stack": 0.7}], "largest_move_of_a_host_atom_angstrom": {"within 5 Å": 0.02, "beyond": 0.02}, "hirshfeld_spins": {"Si90": 0.58}, "hyperfine_couplings_MHz": [{"atom": "Si90", "isotope": "Si-29", "isotropic": -513.4, "principal_values": [-642.0, -451.0, -447.1]}, {"atom": "O97", "isotope": "O-17", "isotropic": -40.0, "principal_values": [-54.7, -33.0, -32.2]}, {"atom": "Si82", "isotope": "Si-29", "isotropic": -40.3, "principal_values": [-52.4, -35.3, -33.3]}, {"atom": "Si81", "isotope": "Si-29", "isotropic": -34.4, "principal_values": [-48.7, -28.1, -26.3]}], "localised_orbitals": [{"eV": -0.14, "spin": "up", "filling": 1.0, "share_on_the_near_atoms": 0.56, "largest_shares": {"Si90": 0.25, "Si81": 0.06, "Si82": 0.05}}], "included_correction_for_periodic_images_eV": 0.0}], "passivated_in_HSE06": [{"charge": "0", "net_spin_moment_mu_B": 0, "atoms": [{"atom": "F292", "bonds_angstrom": {"Si90": 1.59}, "iao_charge": -0.53}, {"atom": "Si90", "bonds_angstrom": {"F292": 1.59, "O97": 1.642, "Si81": 2.341, "Si82": 2.344}, "bond_angles_degrees": [106.4, 107.3, 109.2, 110.0, 111.0, 112.9], "iao_charge": 1.15, "iao_charge_in_the_clean_stack": 0.7}], "new_bonds_angstrom": {"Si90–F292": 1.59}, "largest_move_of_a_host_atom_angstrom": {"within 5 Å": 0.09, "beyond": 0.02}, "included_correction_for_periodic_images_eV": 0.0, "near_atoms_angstrom": {"Si90": [-0.39, -0.26, -0.64], "F292": [0.39, 0.26, 0.64], "O97": [-1.5, -1.34, -0.11], "Si82": [1.2, -1.23, -2.07], "Si81": [-1.45, 1.5, -1.76], "O209": [-1.38, 1.09, 2.97], "O132": [1.44, 0.9, 3.08], "Si89": [-2.59, -2.46, -0.65], "O104": [3.16, -2.07, 0.3], "Si93": [2.4, -2.81, -0.9], "O195": [-0.51, 3.2, 2.0], "Si91": [-3.09, 2.51, -0.34], "Si212": [0.01, 1.15, 3.83], "Si267": [-1.92, 2.61, 2.57], "Si76": [0.04, 2.87, -3.04], "Si73": [-2.76, 0.16, -3.26], "Si74": [-0.08, -2.6, -3.44], "O139": [3.27, -1.06, 2.61], "Si138": [2.85, 0.23, 3.48]}}], "run_times": ["r²SCAN relaxation in our DFT code, 28 runs (290 to 292 atoms): 199 to 1,780 s each on 16 vCPUs (AMD EPYC, AMD EPYC 9755, AMD EPYC 9R45, Intel Xeon, Intel Xeon 6975P-C).", "search of the defect's forms with the learned potential PET-MAD, 5 runs (290 to 292 atoms): 202 to 443 s each on 16 vCPUs (AMD EPYC, Intel Xeon).", "r²SCAN single point with a search for lower states in our DFT code, 7 runs (290 to 292 atoms): 420 to 1,221 s each on 32 vCPUs (AMD EPYC, Intel Xeon).", "r²SCAN rough single points on the proposed forms in our DFT code, 9 runs (290 to 292 atoms): 132 to 557 s each on 16 vCPUs (AMD EPYC, Intel Xeon, Intel Xeon 6975P-C).", "HSE06 relaxation in our DFT code, 6 runs (291 to 292 atoms): 481 to 1,941 s each on 32 vCPUs (AMD EPYC, Intel Xeon).", "HSE06 single point with a search for lower states in our DFT code, 4 runs (290 to 291 atoms): 71 to 77 s each on one H200.", "HSE06 relaxation in our DFT code, 3 runs (290 atoms): 28 to 49 s each on one H200.", "HISS single point with a search for lower states in our DFT code, 4 runs (290 to 291 atoms): 91 to 138 s each on one H200.", "TASK single point with a search for lower states in our DFT code, 4 runs (290 to 291 atoms): 298 to 1,289 s each on 32 vCPUs (AMD EPYC, Intel Xeon).", "relaxations with a learned potential, and not DFT, 6 runs (291 to 292 atoms): 6 to 14 s each on one shared H100.", "HSE06 single point with a search for lower states in our DFT code, 3 runs (291 to 292 atoms): 75 to 81 s each on one H100.", "HISS single point with a search for lower states in our DFT code (291 atoms): 114 s on one H100."]}